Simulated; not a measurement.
{"formula": "Sr2CaSe3", "space_group": "P-3m1", "property": "Bader charges", "method": {"name": "r²SCAN+rVV10, with Bader's analysis of the density", "program": "our DFT code", "known_error": "In our tests on over 100 crystals, our DFT code's and VASP's mean charges of an element differed by 0.01 e in the median, and by about 0.3 e at most, in perchlorates, where our DFT code's match a calculation with all the electrons."}, "notes": ["A Bader charge is not an oxidation state: in a salt it's usually smaller, and in an alloy it also counts how the atoms share the space.", "Our own script averages the atoms' charges, and gives any maximum of the density on a bond between two like atoms of a non-metal or metalloid to those atoms.", "The remaining notes are on the crystal's structure and ground state.", "The gap in r²SCAN+rVV10 is typically 20 to 30% too narrow, by our tests."], "structure": {"cell": {"a": 4.334, "c": 10.627}, "sites": [["Sr", "2d", "1/3", "2/3", 0.328], ["Ca", "1a", 0, 0, 0], ["Se", "1b", 0, 0, 0.5], ["Se", "2d", "1/3", "2/3", 0.8446]], "relaxed_in": "r²SCAN+rVV10", "starting_structure": "a calculated one from the Open Quantum Materials Database"}, "values": {"mean_charges_e": {"Sr": 1.5, "Ca": 1.51, "Se": -1.5}, "mean_basin_volumes_Å3": {"Sr": 19.2, "Ca": 14.2, "Se": 40.1}}, "ground_state": {"method": "r²SCAN+rVV10", "program": "our DFT code", "energy_above_hull_meV_per_atom": 9, "magnetic_order": "none"}, "run_times": {"this_property": ["Our DFT code, r²SCAN+rVV10 single point with Bader charges (6 atoms, 243 k-points): 12 s on 4 vCPUs (AMD EPYC)."]}}